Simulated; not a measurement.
{"formula": "Pt2Ga3", "space_group": "P-3m1", "property": "plasma frequency and Fermi velocity", "method": {"name": "r²SCAN", "program": "The DFT code and BoltzTraP2 26.3.1", "known_error": "In our tests on 28 metals, its plasma frequencies missed the measured ones by 13% in the median and were mostly too high, most of all in the magnets Fe and FeSn, at 1.7 and 2.6 times the measured."}, "notes": ["BoltzTraP2 interpolated the bands from 724 irreducible k-points. The sums over the Fermi surface are at 300 K, without spin–orbit coupling. The plasma frequency is Drude's, unscreened. All electrons are taken to have one mean free path λ, which isn't calculated. Correlations that make electrons heavier are left out."], "structure": {"cell": {"a": 4.242, "c": 5.249}, "sites": [["Pt", "2d", "1/3", "2/3", 0.1656], ["Ga", "1a", 0, 0, 0], ["Ga", "2d", "1/3", "2/3", 0.6432]], "relaxed_in": "r²SCAN", "starting_structure": "a measured one from the Crystallography Open Database"}, "values": {"plasma_frequency_eV": 5.43, "rms_fermi_velocity_1e5_m_per_s": 8.62, "resistivity_times_mean_free_path_1e-16_ohm_m2": 15.7, "lowest_plasma_frequency_eV": 4.08, "highest_plasma_frequency_eV": 5.99, "resistivity_times_mean_free_path_along_best_axis_1e-16_ohm_m2": 13.1, "resistivity_times_mean_free_path_along_worst_axis_1e-16_ohm_m2": 25.8}, "ground_state": {"method": "r²SCAN", "program": "dft", "energy_above_hull_meV_per_atom": 20, "magnetic_order": "none"}, "notes_on_the_results": {"notes": ["The plasma frequency is 5.99 eV in the ab plane and 4.08 along c, with a root mean square of 5.43.", "The resistivity times λ is 13.1 × 10⁻¹⁶ Ω m² in the ab plane and 25.8 along c, with a harmonic mean of 15.7."]}, "run_times": {"this_property": ["r²SCAN single point with band energies, 4 runs (5 atoms, 486 k-points): from 5 s (bands at 101 k-points) to 23 s (bands at 320 k-points) on 4 vCPUs (AMD EPYC), summing to 45 s.", "r²SCAN single point with band energies (5 atoms, 486 k-points, bands at 724 k-points): 10 s on 16 vCPUs (AMD EPYC).", "BoltzTraP2, band interpolation and Boltzmann transport, 3 runs (5 atoms, 4 bands): from 8 s (101 irreducible k-points) to 12 s (724 irreducible k-points) on 4 vCPUs (Intel Xeon), summing to 30 s.", "Together these used 7.7 vCPU-minutes."]}}